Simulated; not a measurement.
{"formula": "Nb6AlSb", "space_group": "Pm-3", "property": "orbital make-up of the electronic states", "method": {"name": "r²SCAN, with Löwdin's projections of the states", "program": "our DFT code", "known_error": "In our tests on 61 crystals, our DFT code and VASP agreed within 0.05 eV on a centre and 1 point on a share nine times in ten, but another choice of orbitals often changes a share by 10 to 60% of itself, and typically moves a centre by 0.1 eV, or by 0.3 for an early metal's d and 0.7 for a metal's p."}, "notes": ["Our DFT code projects the states on free atoms' orbitals, made orthogonal by Löwdin's method, and our own script averages over energy, so counts and shares are approximate.", "A shell's centre is the mean energy of the middle 80% of its filled states, over all its element's atoms, and its marks are the means around their 10% and 90% points. Its count includes its share of the bonds, so a formally empty shell has one too.", "Energies are from the Fermi level, and states are counted down to −17 eV. A shell may have gaps between its marks, so its centre is a mean and needn't be a level. Weight in a distant band can pull a mark far out, and the centre too.", "Densities of states are of both spins, and are converged to about 5%, except beside narrow peaks and in dips. Those at the Fermi level are averaged over about 0.1 eV, so beside a steep edge they take in its tail.", "The rest of the states lies in shells that aren't named, such as most elements' outer s, or in no orbital, as between the atoms. Most metals' empty p shells aren't projected on, so their neighbours' counts and shares take in part of that weight.", "These states are calculated without spin–orbit coupling, which would split Sb 5p."], "caution": "The crystal's structure or ground state is in some doubt; see the notes after the results.", "values": {"filled_shells": {"Nb 4d": {"electrons_per_atom": 4.3, "centre_eV": -1.8, "lower_mark_eV": -4.2, "upper_mark_eV": -0.3}, "Al 3p": {"electrons_per_atom": 2.2, "centre_eV": -2.31, "lower_mark_eV": -4.1, "upper_mark_eV": -0.6}, "Sb 5s": {"electrons_per_atom": 1.3, "centre_eV": -10.67, "lower_mark_eV": -10.9, "upper_mark_eV": -7.7}, "Sb 5p": {"electrons_per_atom": 3.4, "centre_eV": -4.17, "lower_mark_eV": -5.2, "upper_mark_eV": -1.5}}, "states_at_the_fermi_level_per_eV_per_atom": 1.13, "mean_states_per_eV_per_atom_in_ranges_from_the_fermi_level": {"−1.5 to 0 eV": 1.04, "−0.3 to 0 eV": 1.34, "0 to 0.3 eV": 0.85, "0 to 1.5 eV": 0.51}, "shares_at_the_fermi_level_percent": {"Nb 4d": 84, "Al 3p": 4, "Sb 5p": 2, "the rest": 9}, "states_at_the_fermi_level_per_eV_per_atom_of_its_element": {"Nb 4d": 1.27, "Al 3p": 0.41, "Sb 5s": 0.028, "Sb 5p": 0.17}}, "structure": {"cell": {"a": 5.237}, "sites": [["Nb", "6f", 0.2432, 0, 0.5], ["Al", "1a", 0, 0, 0], ["Sb", "1b", 0.5, 0.5, 0.5]], "relaxed_in": "r²SCAN", "starting_structure": "a calculated one from the Materials Project"}, "ground_state": {"method": "r²SCAN", "program": "our DFT code", "energy_above_hull_meV_per_atom": 27, "magnetic_order": "ferromagnetic", "kind_of_order_is_decided_in_this_method": false}, "notes_on_the_results": {"notes": ["Within 1.5 eV of the Fermi level the density of states, per eV and atom and averaged over about 0.1 eV, is highest (1.43) at −0.65 eV. It stays above half of that from −0.88 to +0.23 eV. Within 1.5 eV of the Fermi level it is lowest (0.29) at +0.45 eV.", "The remaining notes are on the crystal's structure and ground state.", "The magnetic order is undecided, since the lowest states are too close to rank with confidence. DFT often gives a metal weak moments that the real one lacks, so this one's may not be real."]}, "run_times": {"this_property": ["Our DFT code, r²SCAN single point with density of states (8 atoms, 7×7×7 k-mesh, 13×13×13 k-mesh for the density of states, spin-polarised): 23 s on 16 vCPUs (AMD EPYC)."]}}